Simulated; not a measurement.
{"formula": "K2HI", "space_group": "Pnma", "property": "electric field gradients and quadrupole couplings", "method": {"name": "r²SCAN+rVV10", "program": "dft", "known_error": "In our tests on 74 crystals, 83 quadrupole couplings of various elements lay typically 10% from the measured ones, and within 25% four times in five, though small ones can be far off."}, "notes": ["The gradients are for atoms at rest. Vzz is the tensor's principal value of largest size. A coupling is the size of eQVzz/h, for the isotope's tabulated quadrupole moment Q (Stone, IAEA, INDC(NDS)-0833, 2021). A site's number counts its element's sites in the structure's order.", "Spin–orbit coupling is left out, which can move the gradients at and beside I. In our tests it moved some heavy elements' by next to nothing, and Bi's in Bi₂Se₃ by over half.", "Our tests had no ²H.", "The remaining notes are on the crystal's structure and ground state.", "The gap in r²SCAN+rVV10 is typically 20 to 30% too narrow, by our tests."], "values": {"sites": {"K1": {"Vzz_1e21_V_per_m2": -2.09, "asymmetry": 0.04, "isotope": "39K", "quadrupole_coupling_size_MHz": 3.04, "highest_NQR_line_MHz": 1.52}, "K2": {"Vzz_1e21_V_per_m2": -1.6, "asymmetry": 0.19, "isotope": "39K", "quadrupole_coupling_size_MHz": 2.33, "highest_NQR_line_MHz": 1.17}, "H": {"Vzz_1e21_V_per_m2": 0.019, "asymmetry": 0.04, "isotope": "2H", "quadrupole_coupling_size_MHz": 0.0013, "highest_NQR_line_MHz": 0.001}, "I": {"Vzz_1e21_V_per_m2": -2.24, "asymmetry": 0.66, "Vzz_axis": "along c", "isotope": "127I", "quadrupole_coupling_size_MHz": 37.3, "highest_NQR_line_MHz": 10.4}}}, "structure": {"cell": {"a": 7.62, "b": 4.789, "c": 14.075}, "sites": [["K", "4c", 0.1417, 0.25, 0.2428], ["K", "4c", 0.1816, 0.25, 0.5297], ["H", "4c", 0.4142, 0.25, 0.1108], ["I", "4c", 0.1176, 0.25, 0.8698]], "relaxed_in": "r²SCAN+rVV10", "starting_structure": "a calculated one from the Alexandria database"}, "ground_state": {"method": "r²SCAN+rVV10", "program": "dft", "energy_above_hull_meV_per_atom": 20, "magnetic_order": "none"}, "notes_on_the_results": {"notes": ["By Löwdin's projections, I's p orbital along the axis of Vzz holds 1.92 electrons, and the two across it 1.91 each on average. These counts move charge from anions to cations, so they compare only between sites with like neighbours, and to about 0.03 electron. In our tests an imbalance of under 0.2 electron followed the gradient poorly."]}, "run_times": {"this_property": ["r²SCAN+rVV10 single point with electric field gradients (16 atoms, 72 k-points): 44 s on 4 vCPUs (Intel Xeon).", "r²SCAN+rVV10 single point (16 atoms, 72 k-points): 66 s on 4 vCPUs (Intel Xeon).", "Together these used 7.3 vCPU-minutes."]}}